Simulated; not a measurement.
{"formula": "Ag2TeSe3", "space_group": "Cc", "property": "surface energy and work function", "of": {"face": "(1 0 0)", "terminations": ["Ag2Te0.5Se2.5 (out of Ag2TeSe3), with Ag2TeSe3 at 2.84 Å beneath it as cut", "Te0.5Se0.5 (out of Ag2TeSe3), with Ag2TeSe3 at 2.81 Å beneath it as cut"]}, "method": {"name": "r²SCAN+rVV10 on a slab", "program": "dft", "known_error": "In our r²SCAN tests, work functions were 0.2 eV too low on average and up to 0.7 (37 faces of 16 crystals), and five elements' mean surface energies within 21% of measurement; compounds' are untested."}, "notes": ["The surface stress is rough: in our test on one face of a metal, it went from 0.8 to 1.9 N/m with the mesh and the thickness.", "The cut isn't flat, but goes round some atoms.", "The cut breaks 12.5 Ag–Se (2.78 to 2.93 Å) and 6.3 Te–Se (2.66 to 3.06 Å) bonds per nm², for the two new faces together.", "The slab's two sides differ, so its energy and stress are their means, and any pair of numbers is in the order of the terminations.", "The slab is bare and stoichiometric. A learned potential (PET-OMat) chose its cut and starting positions, from which r²SCAN+rVV10 relaxed it, with its middle held. A reconstruction may have been missed, and no other thickness was tried.", "The values leave out spin–orbit coupling.", "The remaining notes are on the crystal's structure and ground state.", "r²SCAN+rVV10 puts Cu's and Ag's filled d levels too high, so such a compound's gap is typically 0.6 to 1.1 eV too narrow, and can close."], "caution": "Some of these results are doubtful; see the notes after them.", "values": {"mean_surface_energy_J_per_m2": 0.5, "work_function_eV": [5.19, 5.01], "mean_tensile_surface_stress_averaged_over_directions_N_per_m": 0.6, "outer_atoms_move_out_from_slab_middle_A": [{"Te": -0.18, "Se": {"least": -0.26, "greatest": 0.92}, "Ag": {"least": -0.64, "greatest": 0.01}}, {"Te": -0.65, "Se": -0.13}]}, "structure": {"cell": {"a": 6.919, "b": 12.022, "c": 7.983, "beta": 124.62}, "sites": [["Ag", "4a", 0, 0.003, 0], ["Ag", "4a", -0.0092, 0.3349, 0.5084], ["Te", "4a", 0.0079, 0.33, 0.014], ["Se", "4a", 0.4813, 0.3443, 0.2291], ["Se", "4a", 0.4883, -0.0056, 0.2264], ["Se", "4a", 0.4897, 0.3229, 0.7483]], "relaxed_in": "r²SCAN+rVV10", "starting_structure": "a calculated one from the Alexandria database", "slab": {"atoms": 48, "thickness_A": 11.4, "surface_cell": {"a": 7.98, "b": 12.02, "gamma": 90.0}}}, "ground_state": {"method": "r²SCAN+rVV10", "program": "dft", "energy_above_hull_meV_per_atom": 4, "magnetic_order": "none"}, "notes_on_the_results": {"notes": ["Relaxing forms new Ag–Ag bonds of 2.83 Å.", "It moves Ag atoms by up to 1.3 Å, so the values are of a face that has rearranged, and may no longer end as it was cut.", "Another cut of this face gives 0.45 J/m², as the mean of its two sides.", "The remaining notes are on the crystal's structure and ground state.", "The crystal's relaxation moved far from the starting structure."]}, "run_times": {"this_property": ["The learned potential PET-OMat, first guess at the structure, which DFT may not use (12 atoms): 11 s on 4 vCPUs (AMD EPYC).", "The learned potential PET-OMat, screening and relaxations of candidate slabs, 4 runs (at most 112 atoms): from 78 s (1 face) to 8.1 min (17 faces) on 16 vCPUs (AMD EPYC), summing to 13 min.", "r²SCAN+rVV10 relaxation in a fixed cell, 5 runs (cell with vacuum): from 2.8 min (24 atoms, 36 k-points, 6 steps) to 9.0 min (48 atoms, 15 k-points, 11 steps) on 16 vCPUs (Intel Xeon), summing to 25 min.", "r²SCAN+rVV10 single point, 8 runs: from 28 s (12 atoms, 640 k-points) to 3.6 min (48 atoms, 35 k-points, cell with vacuum) on 16 vCPUs, summing to 15 min.", "Together these used 14 vCPU-hours.", "These runs were for 5 cuts of its faces together."]}}